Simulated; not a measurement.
{"formula": "Ta3B2P", "space_group": "P6_3/mmc", "property": "orbital make-up of the electronic states", "method": {"name": "r²SCAN, with Löwdin's projections of the states", "program": "our DFT code", "known_error": "In our tests on 61 crystals, our DFT code and VASP agreed within 0.05 eV on a centre and 1 point on a share nine times in ten, but another choice of orbitals often changes a share by 10 to 60% of itself, and typically moves a centre by 0.1 eV, or by 0.3 for an early metal's d and 0.7 for a metal's p."}, "notes": ["Our DFT code projects the states on free atoms' orbitals, made orthogonal by Löwdin's method, and our own script averages over energy, so counts and shares are approximate.", "A shell's centre is the mean energy of the middle 80% of its filled states, over all its element's atoms, and its marks are the means around their 10% and 90% points. Its count includes its share of the bonds, so a formally empty shell has one too.", "Energies are from the Fermi level, and states are counted down to −17 eV. A shell may have gaps between its marks, so its centre is a mean and needn't be a level. Weight in a distant band can pull a mark far out, and the centre too.", "Densities of states are of both spins, and are converged to about 5%, except beside narrow peaks and in dips. Those at the Fermi level are averaged over about 0.1 eV, so beside a steep edge they take in its tail.", "The rest of the states lies in shells that aren't named, such as most elements' outer s, or in no orbital, as between the atoms. Most metals' empty p shells aren't projected on, so their neighbours' counts and shares take in part of that weight.", "These states are calculated without spin–orbit coupling, which would split Ta 5d."], "values": {"filled_shells": {"Ta 5d": {"electrons_per_atom": 3.9, "centre_eV": -3.51, "lower_mark_eV": -7.6, "upper_mark_eV": -1.0}, "B 2p": {"electrons_per_atom": 2.6, "centre_eV": -3.31, "lower_mark_eV": -6.1, "upper_mark_eV": -1.6}, "P 3p": {"electrons_per_atom": 3.6, "centre_eV": -4.23, "lower_mark_eV": -6.6, "upper_mark_eV": -1.8}}, "states_at_the_fermi_level_per_eV_per_atom": 0.19, "mean_states_per_eV_per_atom_in_ranges_from_the_fermi_level": {"−1.5 to 0 eV": 0.27, "−0.3 to 0 eV": 0.26, "0 to 0.3 eV": 0.14, "0 to 1.5 eV": 0.29}, "shares_at_the_fermi_level_percent": {"Ta 5d": 73, "B 2p": 14, "P 3p": 7, "the rest": 6}, "states_at_the_fermi_level_per_eV_per_atom_of_its_element": {"Ta 5d": 0.28, "B 2p": 0.081, "P 3p": 0.082}}, "structure": {"cell": {"a": 3.317, "c": 16.78}, "sites": [["Ta", "2a", 0, 0, 0], ["Ta", "4f", "1/3", "2/3", 0.1486], ["B", "4f", "1/3", "2/3", 0.5777], ["P", "2b", 0, 0, 0.25]], "relaxed_in": "r²SCAN", "starting_structure": "a calculated one from the Open Quantum Materials Database"}, "ground_state": {"method": "r²SCAN", "program": "our DFT code", "energy_above_hull_meV_per_atom": 80, "magnetic_order": "none"}, "notes_on_the_results": {"notes": ["Within 1.5 eV of the Fermi level the density of states, per eV and atom and averaged over about 0.1 eV, is highest (0.50) at +1.45 eV. Within 1.5 eV of the Fermi level it is lowest (0.14) at +0.15 eV."]}, "run_times": {"this_property": ["Our DFT code, r²SCAN single point with density of states (12 atoms, 432 k-points, 2,116-point k-mesh for the density of states): 11 s on 16 vCPUs (AMD EPYC)."]}}